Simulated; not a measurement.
{"material": "amorphous SiO₂/largely crystalline HfO₂ with an oxide layer of 50% Ce and 50% Mg", "family": "dipole layers between amorphous silica and largely crystalline hafnia", "design": {"dopant": "Ce", "codopant": "Mg", "share": 50}, "added_cations_1e14_per_cm2": {"Ce": 3.63, "Mg": 3.63}, "method": "Learned potentials made this structure. NEP89 quenched the two films, and PET-MAD relaxed them, and then, with every mass set to 25 u, melted the middle of the stack at 5000 K, held it at 3200 K for 4.5 ps, cooled it to 1400 K in 9 ps and then to 100 K, and relaxed it. r²SCAN at 500 eV (PAW, Γ point, dipole correction) then relaxed it for up to 12 steps, towards 0.12 eV/Å. Atoms tagged 0 stayed where the potentials put them, and those tagged 2 moved as one body. The undoped stacks' and crystalline oxides' values were calculated beforehand in the DFT code, with the same PAW files. A threshold shift is the vacuum step of a blank, which is the same stack with a layer of HfO₂, less this stack's.", "check_against_measurements": "This method missed its check: for six elements, differences between mean shifts were 0.32 V off, where 0.25 was allowed and predicting no change gives 0.44. That supports a large change's direction, and not its size. The other quantities are unchecked. No measured shift was compared for Ce.", "limits": "There is no silicon channel, gate metal or fixed charge, and the layer was put at the interface by hand. The potentials have no explicit long-range electrostatics. PET-MAD's energies favour large dipoles more than r²SCAN's do, so it probably exaggerates differences between layers. The slab's free faces can set its gap. The melt's height is fixed by an assumed volume for each oxide, which the added thickness mostly repeats.", "note": "This is one small glass. Its step scatters from glass to glass by 0.6 to 1.2 V, depending on the layer, so only the mean of many is a prediction. A state's shares are as the DFT code divides it among the atoms, and another division would give other shares.", "zero_of_the_shifts": "The blank only adds HfO₂ to HfO₂, which should shift nothing, yet its vacuum step lies 0.26 ± 0.05 V from that of the stack with no layer, for an unknown cause. So the zero of these shifts is unsure by about that much, and those from the blank were mostly more negative than the measured ones.", "threshold_shift_of_all_cells_V": {"mean": -0.422, "standard_error": 0.064, "cells": 125, "mean_from_the_stack_with_no_layer": -0.147}, "r2SCAN": {"vacuum_step_hafnia_less_silica_eV": -1.588, "slab_gap_eV": 1.2, "highest_filled_state_shares": {"O": 0.93, "Si": 0.04, "Hf": 0.0, "Ce": 0.02, "Mg": 0.01}, "lowest_empty_state_shares": {"O": 0.04, "Si": 0.0, "Hf": 0.0, "Ce": 0.96, "Mg": 0.0}, "threshold_shift_V": -0.034, "largest_force_left_eV_per_angstrom": 0.086, "dopants": {"Ce": {"effective_coordination_number": 5.41, "oxygen_bond_angstrom": 2.264, "share_of_its_oxygens_on_Si": 0.53, "share_of_its_oxygens_on_Hf": 0.41}, "Mg": {"effective_coordination_number": 4.18, "oxygen_bond_angstrom": 2.021, "share_of_its_oxygens_on_Si": 0.65, "share_of_its_oxygens_on_Hf": 0.47}}, "Si_O_Si_bridges": 40, "oxygens_on_one_Si": 16, "O_O_bonds": 0}, "structure_from_the_learned_potentials": {"cell_angstrom": [10.5, 10.5, 28.0], "elements": "O Si O Si O O O Si Si Si Si O O O O O O O Si O O O O O O O O Si Si O O O Si Si Si Si O O O O O Si O Si Si O O Si O O O Si Si Si O O Si O O O O O O O O O O Si Si O O Si O O O O Hf O Hf O Hf O O O O O O O Hf O O O O Hf O Hf Hf Hf Hf Hf O O O O O O O O Hf Hf O O O O O O O O Hf Hf O O Hf O Hf O O Hf O Hf O Hf O O Hf O Hf O Hf Hf O Hf O O O Ce O O O Mg O O Ce Ce Ce Mg O Mg Mg O O O O O", "tags": "11100011011101111000110011011101001011001111000111100000000100000100000112211211111112122112122122112222121111211122211212222222211211212212112211111111111111111111", "positions_angstrom": [[9.485, 4.148, 11.722], [7.257, 3.505, 14.012], [7.332, 1.754, 10.195], [8.991, 2.382, 6.126], [5.299, 9.043, 7.025], [9.316, 6.219, 5.04], [6.391, 2.515, 15.036], [10.383, 7.952, 15.627], [4.609, 7.704, 7.608], [2.16, 2.913, 10.79], [7.296, 1.508, 11.812], [1.632, 10.415, 9.867], [9.418, 9.768, 7.388], [2.193, 3.572, 12.268], [9.86, 5.451, 9.183], [2.053, 7.011, 10.175], [4.06, 5.428, 9.404], [3.86, 3.095, 7.914], [1.38, 1.75, 6.485], [6.755, 5.609, 5.033], [6.735, 4.978, 14.337], [4.518, 7.85, 9.206], [10.026, 8.776, 5.039], [5.055, 3.831, 5.774], [6.883, 2.929, 12.531], [9.536, 0.986, 9.096], [8.08, 2.36, 7.48], [3.692, 6.832, 10.174], [0.692, 7.712, 10.787], [10.109, 6.658, 11.417], [10.437, 7.407, 7.238], [10.384, 6.733, 16.729], [5.292, 5.45, 5.706], [2.692, 6.386, 6.057], [3.268, 0.248, 10.018], [8.342, 5.941, 8.666], [4.208, 6.996, 11.698], [6.579, 8.217, 13.677], [0.071, 2.704, 6.399], [8.96, 0.892, 5.422], [2.068, 3.993, 9.591], [2.157, 3.641, 13.921], [0.877, 2.727, 14.439], [0.661, 1.117, 9.33], [9.948, 10.167, 5.89], [8.339, 5.241, 7.225], [8.464, 3.611, 5.207], [7.894, 1.296, 8.735], [3.018, 1.059, 13.266], [1.319, 8.086, 14.891], [8.754, 1.107, 12.42], [4.161, 2.634, 6.392], [5.199, 0.071, 7.54], [8.218, 5.172, 5.606], [0.951, 0.298, 5.887], [2.693, 2.35, 5.72], [10.4, 7.28, 5.607], [2.547, 5.174, 7.15], [3.906, 0.121, 8.519], [10.385, 8.551, 9.633], [8.208, 7.57, 8.507], [5.4, 6.366, 7.073], [3.919, 6.022, 5.023], [6.625, 0.3, 8.248], [1.715, 1.569, 8.049], [3.328, 1.836, 10.504], [4.995, 1.237, 6.414], [9.597, 8.398, 8.238], [3.162, 4.442, 8.478], [3.12, 7.67, 6.951], [1.366, 6.71, 5.206], [9.338, 5.352, 10.75], [5.528, 9.445, 19.333], [1.797, 9.718, 22.973], [1.798, 6.221, 22.977], [3.898, 9.799, 11.089], [10.021, 2.786, 16.143], [1.795, 2.718, 22.973], [6.747, 7.772, 18.235], [0.3, 6.133, 19.272], [4.924, 0.854, 18.84], [5.57, 6.374, 19.296], [8.444, 3.881, 17.13], [8.213, 9.171, 18.516], [1.805, 5.2, 14.239], [4.202, 4.471, 20.964], [7.728, 5.578, 10.153], [9.452, 4.476, 20.962], [2.948, 7.969, 22.549], [7.054, 1.246, 18.573], [0.141, 9.834, 19.254], [9.455, 7.968, 20.964], [5.8, 4.345, 17.222], [2.944, 0.969, 22.546], [6.723, 0.971, 21.16], [1.667, 5.893, 17.611], [0.362, 9.719, 21.444], [5.613, 6.22, 21.448], [3.624, 8.173, 18.95], [4.492, 4.717, 18.708], [9.448, 0.975, 20.961], [1.477, 4.471, 21.159], [9.488, 9.723, 22.912], [9.486, 2.723, 22.913], [2.532, 0.096, 15.746], [9.49, 6.22, 22.919], [1.234, 8.503, 12.109], [8.571, 1.402, 16.594], [9.876, 7.981, 18.575], [9.395, 4.616, 18.742], [6.727, 4.472, 21.158], [0.456, 4.227, 17.412], [3.854, 8.942, 13.874], [8.326, 6.515, 18.658], [4.198, 0.97, 20.963], [7.049, 6.22, 22.976], [4.239, 9.721, 22.921], [0.405, 1.318, 17.382], [6.804, 2.58, 17.043], [8.194, 0.971, 22.545], [2.993, 6.194, 19.136], [4.239, 6.218, 22.917], [8.198, 7.97, 22.547], [1.482, 7.97, 21.157], [2.944, 4.468, 22.547], [7.046, 2.722, 22.974], [6.729, 7.969, 21.159], [5.609, 2.722, 21.447], [7.048, 9.719, 22.974], [9.127, 0.806, 18.619], [6.915, 7.433, 16.29], [5.61, 9.719, 21.448], [3.253, 4.8, 17.09], [1.812, 8.069, 17.925], [0.359, 2.721, 21.444], [10.233, 9.16, 16.759], [8.196, 4.471, 22.547], [1.473, 0.97, 21.157], [1.525, 10.168, 17.374], [0.361, 6.221, 21.448], [5.102, 2.826, 19.364], [5.261, 8.273, 15.304], [4.204, 7.976, 20.966], [4.236, 2.72, 22.916], [3.128, 10.242, 18.646], [4.422, 1.15, 14.817], [3.609, 3.33, 14.595], [8.83, 3.241, 14.422], [4.292, 6.51, 14.854], [5.193, 9.064, 12.254], [6.04, 10.186, 15.357], [6.398, 0.275, 12.434], [2.763, 6.933, 13.426], [8.07, 10.035, 14.134], [1.603, 10.13, 13.615], [9.931, 2.681, 12.788], [4.863, 1.583, 17.011], [4.759, 4.722, 15.532], [7.61, 6.69, 14.537], [9.144, 7.89, 14.612], [9.679, 2.679, 19.262], [10.093, 10.481, 14.323], [4.713, 8.087, 17.322], [0.717, 2.132, 10.644]]}, "structure_after_r2SCAN": {"cell_angstrom": [10.5, 10.5, 28.0], "elements": "O Si O Si O O O Si Si Si Si O O O O O O O Si O O O O O O O O Si Si O O O Si Si Si Si O O O O O Si O Si Si O O Si O O O Si Si Si O O Si O O O O O O O O O O Si Si O O Si O O O O Hf O Hf O Hf O O O O O O O Hf O O O O Hf O Hf Hf Hf Hf Hf O O O O O O O O Hf Hf O O O O O O O O Hf Hf O O Hf O Hf O O Hf O Hf O Hf O O Hf O Hf O Hf Hf O Hf O O O Ce O O O Mg O O Ce Ce Ce Mg O Mg Mg O O O O O", "tags": "11100011011101111000110011011101001011001111000111100000000100000100000112211211111112122112122122112222121111211122211212222222211211212212112211111111111111111111", "positions_angstrom": [[9.487, 4.082, 11.645], [7.316, 3.558, 13.797], [7.254, 1.796, 10.111], [8.991, 2.382, 6.126], [5.299, 9.043, 7.025], [9.316, 6.219, 5.04], [6.414, 2.571, 14.792], [10.399, 7.973, 15.335], [4.609, 7.704, 7.608], [2.169, 2.98, 10.762], [7.17, 1.559, 11.712], [1.603, 10.452, 9.888], [9.418, 9.768, 7.388], [2.245, 3.789, 12.163], [9.867, 5.448, 9.155], [2.067, 6.929, 10.104], [4.093, 5.381, 9.41], [3.86, 3.095, 7.914], [1.38, 1.75, 6.485], [6.755, 5.609, 5.033], [6.855, 5.046, 14.12], [4.525, 7.837, 9.201], [10.026, 8.776, 5.039], [5.055, 3.831, 5.774], [6.849, 3.027, 12.336], [9.53, 1.012, 9.113], [8.08, 2.36, 7.48], [3.707, 6.793, 10.136], [0.708, 7.626, 10.72], [10.14, 6.594, 11.397], [10.437, 7.407, 7.238], [10.35, 6.72, 16.381], [5.292, 5.45, 5.706], [2.692, 6.386, 6.057], [3.242, 0.291, 9.992], [8.342, 5.941, 8.666], [4.247, 6.995, 11.637], [6.636, 8.283, 13.407], [0.071, 2.704, 6.399], [8.96, 0.892, 5.422], [2.015, 4.007, 9.532], [2.188, 3.713, 13.823], [0.93, 2.751, 14.235], [0.651, 1.154, 9.332], [9.948, 10.167, 5.89], [8.339, 5.241, 7.225], [8.464, 3.611, 5.207], [7.884, 1.3, 8.71], [3.002, 1.192, 13.009], [1.378, 8.134, 14.694], [8.621, 1.06, 12.264], [4.161, 2.634, 6.392], [5.199, 0.071, 7.54], [8.218, 5.172, 5.606], [0.951, 0.298, 5.887], [2.693, 2.35, 5.72], [10.4, 7.28, 5.607], [2.547, 5.174, 7.15], [3.906, 0.121, 8.519], [10.399, 8.527, 9.626], [8.208, 7.57, 8.507], [5.4, 6.366, 7.073], [3.919, 6.022, 5.023], [6.625, 0.3, 8.248], [1.715, 1.569, 8.049], [3.318, 1.889, 10.446], [4.995, 1.237, 6.414], [9.597, 8.398, 8.238], [3.162, 4.442, 8.478], [3.12, 7.67, 6.951], [1.366, 6.71, 5.206], [9.345, 5.309, 10.713], [5.531, 9.4, 18.991], [1.781, 9.686, 22.626], [1.782, 6.188, 22.63], [3.825, 9.817, 11.067], [10.044, 2.731, 15.879], [1.779, 2.686, 22.626], [6.774, 7.75, 17.952], [0.315, 6.112, 18.916], [4.925, 0.808, 18.496], [5.541, 6.363, 18.967], [8.454, 3.827, 16.843], [8.225, 9.145, 18.224], [1.827, 5.235, 14.311], [4.186, 4.438, 20.617], [7.739, 5.575, 10.15], [9.436, 4.444, 20.615], [2.932, 7.937, 22.202], [7.065, 1.185, 18.269], [0.161, 9.79, 18.928], [9.439, 7.936, 20.617], [5.844, 4.352, 16.958], [2.928, 0.937, 22.199], [6.707, 0.939, 20.813], [1.68, 5.851, 17.21], [0.346, 9.686, 21.097], [5.597, 6.188, 21.101], [3.622, 8.117, 18.607], [4.486, 4.684, 18.388], [9.432, 0.943, 20.614], [1.461, 4.438, 20.812], [9.472, 9.69, 22.565], [9.47, 2.691, 22.566], [2.565, 0.15, 15.425], [9.474, 6.188, 22.572], [1.294, 8.42, 12.008], [8.555, 1.338, 16.274], [9.887, 7.947, 18.26], [9.411, 4.596, 18.417], [6.711, 4.44, 20.811], [0.472, 4.202, 17.09], [3.897, 9.001, 13.728], [8.323, 6.476, 18.357], [4.182, 0.938, 20.616], [7.033, 6.188, 22.629], [4.223, 9.689, 22.574], [0.416, 1.263, 17.074], [6.809, 2.561, 16.792], [8.178, 0.939, 22.198], [2.977, 6.157, 18.768], [4.223, 6.186, 22.57], [8.182, 7.937, 22.2], [1.466, 7.938, 20.81], [2.928, 4.436, 22.2], [7.03, 2.69, 22.627], [6.713, 7.937, 20.812], [5.593, 2.689, 21.1], [7.032, 9.687, 22.627], [9.133, 0.753, 18.308], [7.022, 7.492, 15.994], [5.594, 9.687, 21.101], [3.282, 4.737, 16.771], [1.817, 8.038, 17.557], [0.343, 2.688, 21.097], [10.204, 9.178, 16.442], [8.18, 4.439, 22.2], [1.457, 0.937, 20.81], [1.555, 10.135, 17.029], [0.345, 6.189, 21.101], [5.126, 2.784, 19.012], [5.335, 8.288, 15.048], [4.188, 7.944, 20.619], [4.22, 2.688, 22.569], [3.14, 10.197, 18.302], [4.497, 1.179, 14.463], [3.677, 3.359, 14.372], [8.858, 3.174, 14.182], [4.372, 6.522, 14.612], [5.204, 9.046, 12.095], [6.159, 10.199, 15.17], [6.196, 0.433, 12.403], [2.763, 6.935, 13.31], [8.096, 10.144, 14.064], [1.654, 10.194, 13.336], [9.962, 2.535, 12.592], [4.877, 1.55, 16.679], [4.851, 4.729, 15.267], [7.696, 6.77, 14.221], [9.216, 8.005, 14.256], [9.707, 2.645, 18.921], [10.194, 10.691, 14.032], [4.743, 8.047, 17.0], [0.734, 2.148, 10.693]]}, "run_times": ["melt and quench of 2 cells with the learned potential PET-MAD, 64 runs (164 atoms): 2,116 to 5,305 s each on 4 vCPUs (AMD EPYC, Intel Xeon).", "r²SCAN relaxation, 128 runs (164 atoms): 418 to 20,547 s each on 16 vCPUs (AMD EPYC, Intel Xeon).", "HSE06 single point, 4 runs (164 atoms): 503 to 865 s each on 16 vCPUs (AMD EPYC, Intel Xeon)."]}